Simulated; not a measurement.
{"formula": "Cs2ReBr5Cl", "space_group": "I4mm", "property": "magnetic ground state among collinear orders", "method": {"name": "r²SCAN+rVV10", "program": "dft", "known_error": "On insulators without a U in our tests, it told rightly whether a magnet has a net moment or is an antiferromagnet in 124 of 135, missed measured ordered moments by 0.4 μB on average, and gave an order to 9 of 22 that really have none. Its competing phases and elements may have used any of our builds. Put on one zero, their energies agreed within 0.13 meV per atom in nine of ten, but about one magnetic run in fifty ended in another state."}, "notes": ["The moments are spins alone, and a site's is that within a sphere whose radius is about 0.4 of its atom's shortest bond. That holds only a third to three quarters of a 4d or 5d ion's spin.", "A label such as Br1 counts that element's sites, in the structure's order.", "The values with spin–orbit coupling rest on a further run, with no atom moved and the spins started along c. All the others leave it out.", "Without a U, the gap in r²SCAN+rVV10 of a compound with moments on an open d shell can be several times too narrow.", "With spin–orbit coupling a gap in r²SCAN+rVV10 is usually too narrow, so it needn't be nearer the real one than the gap without.", "The magnetic orders were compared without spin–orbit coupling, which is strong on Re, and can change which is lowest."], "caution": "Some of these results are doubtful; see the notes after them.", "values": {"magnetic_order": "antiferromagnetic", "kind_of_order_is_decided_in_this_method": true, "net_moment_μB_per_formula_unit": 0.0, "site_moments_μB": {"Re": [1.83, -1.83], "Br1": [0.04, -0.04], "Br2": [0.04, -0.04], "Cl": [0.06, -0.06]}, "with_spin_orbit": {"sizes_of_spin_moments_μB": {"Re": 1.79}}, "without_it_on_the_same_k_points": {"sizes_of_spin_moments_μB": {"Re": 1.83}}, "list_of_orders": [{"order": "the ground state's order (spins opposed in all of the Re–Re pairs at 7.46 Å and half at 7.48 Å)", "energy_meV_per_magnetic_atom": -10.9}, {"order": "spins opposed in none of the Re–Re pairs at 7.46 Å and all at 7.48 Å", "energy_meV_per_magnetic_atom": -9.1}, {"order": "spins opposed in half of the Re–Re pairs at 7.46 Å and half at 7.48 Å", "energy_meV_per_magnetic_atom": -7.8}, {"order": "parallel spins", "energy_meV_per_magnetic_atom": 0}]}, "structure": {"cell": {"a": 7.463, "c": 10.616}, "sites": [["Cs", "4b", 0, 0.5, 0], ["Re", "2a", 0, 0, 0.2508], ["Br", "2a", 0, 0, 0.0131], ["Br", "8c", 0.2392, 0.2392, 0.2503], ["Cl", "2a", 0, 0, 0.474]], "relaxed_in": "r²SCAN+rVV10", "starting_structure": "a calculated one from the Alexandria database"}, "ground_state": {"method": "r²SCAN+rVV10", "program": "dft", "energy_above_hull_meV_per_atom": 3}, "notes_on_the_results": {"notes": ["By their coarse meshes of k-points, the list's energies can be several meV off.", "Spins are opposed in all of the Re–Re pairs at 7.46 Å and in half at 7.48 Å. The spins form alternating (110) layers, 5.3 Å apart. With its spins parallel, the net moment is 3.00 μB per formula unit, which counts the spin outside the spheres too.", "This is the lowest state found from five collinear starts. The list's distances and energies, per Re, are from rougher runs with fewer k-points, on the structure relaxed from parallel spins. With the full k-points, and relaxed only where that promised a gain, this state lies 10.8 meV per Re below parallel spins. Relaxing this order promised next to no gain, so its structure is the one to which the parallel start relaxed. The list leaves out the state without moments, which lies at +1377."]}}